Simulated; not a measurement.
{"film": "amorphous InGaZnO₄", "defect": "an oxygen vacancy", "method": "Plane-wave PAW DFT in VASP 6.6.1, with the potentials In_d, Ga_d_GW, Zn, O and H, at 450 eV, in a periodic amorphous cell of about 72 metal atoms, made self-consistent at the one k-point (¼, ¼, ¼). Each run begins with a rough one in PBEsol, which in a charged cell gives a BRMIX warning, as it starts from neutral atoms. Every run is a single point at a structure that r²SCAN relaxed in our DFT code, in a cell that a learned potential had quenched. A defect's structure is a minimum from a search about one site. It needn't be the lowest there, nor its charge the stable one. The cell has one defect for about 100 O, and a uniform background cancels any charge. Its O are matched to the perfect film's by the least movement, which also names any vacant site, and a distance from the defect is from the nearest of that site and its H. r²SCAN and LAK are meta-GGAs, and HSE06 is a screened hybrid. A quadrupole coupling, as NMR sees it, is C_Q = eQV_zz/h, where V_zz is the largest principal value in size of the electric field gradient at the nucleus, with the atoms at rest and no spin. η is that tensor's asymmetry, from 0 to 1, and near 1 the sign of C_Q means little. Q is 2.85783 for ²H, −25.58 for ¹⁷O, 772 for ¹¹⁵In, 107 for ⁷¹Ga and 122 for ⁶⁷Zn, in mb (Pyykkö, Mol. Phys. 116, 1328, 2018), the last good to 8%. The cores are frozen, so their polarisation is left out. The atoms described are any H, any hydroxyl's O, the nearest metal to any H on metal and, where electrons are trapped, the nearby metal or pair of metals whose spheres gain most s electrons in r²SCAN. Beside an H, those must also match the metals that hold the electrons in our DFT code. If that leaves no O or no metal, the most changed one is added, which is that within 4 Å whose 1s level the defect moves most, up or down. In, Ga and Zn count as bonded to O within 2.65, 2.35 and 2.5 Å, and to H within 2.45, 2.2 and 2.25, and H to O within 1.3.", "film's_making": "The film is modelled by 8 cubic, periodic and stoichiometric cells of 168 atoms, with no surface and no hydrogen of their own. A learned potential cooled each from a melt, at 10 K/ps from 1,900 to 700 K, at no pressure. r²SCAN relaxed the cells to zero pressure, though a cube keeps a shear stress of about 1 GPa, and aged them: it put a vacancy (neutral, and +2) or a proton at each O, or a hydride beside each metal atom, relaxed, undid that and relaxed again, and kept any form that was over 0.04 eV lower with no O–O or metal–metal bond. A wider search can still find lower ones. A sputtered or ALD film isn't made so, and its structure may differ.", "known_errors": "Against PySCF's r²SCAN with all electrons in 11 small molecules, the gradients at In, Ga and Zn were on average 10 to 12% too small with the usual potentials, and 2 to 4% with semicore ones, which free the next s and p shells. With either they were about 4% too small at O, and 3% too large at H. In four cells of amorphous InGaZnO₄, semicore potentials raised In's by 10%, Ga's by 9% and Zn's by 4%. No value here is corrected for that. In five defects' cells with the usual potentials, a cutoff of 600 eV or four k-points moved an element's in r²SCAN by under 1% on average. No larger cell was tried, and no second code has repeated a film.", "lab_check": "Against seven measured couplings of Zn, Ga and O in crystalline oxides and hydroxides, r²SCAN's median miss was 20%, which misses our bar of 15%, LAK's 20% and HSE06's 18%. r²SCAN's were 20 to 26% too small at three Ga, 43% at the one Zn, and up to 17% too large at three O. With semicore potentials, which we tried afterwards, its median miss was 18%. We found none at In or H, or in a film.", "series": "Quadrupole couplings: oxygen vacancies in amorphous InGaZnO₄", "cell": {"name": "cell 7, site 117", "atoms_with_no_defect": "In24 Ga24 Zn24 O96", "side_Å": 12.85, "film's_density_g/cm³": 5.84}, "charge": "+2", "metals_about_the_vacant_site_in_the_perfect_film": "InGaZn", "atoms_within_4_Å_of_the_defect_or_described_below,_by_their_numbers_in_this_cell,_xyz_in_Å": "the vacant site: 0.00 0.00 0.00; O 133: 0.27 1.00 -1.29; In 2: -0.93 1.40 0.25; Zn 68: 1.82 -0.19 -0.96; O 154: 1.13 -2.00 -1.03; O 103: -1.77 0.70 2.09; O 88: 0.78 1.12 2.49; Zn 69: -0.59 -2.52 -1.51; O 79: 0.46 -1.77 2.48; Ga 42: -0.45 -0.22 3.06; O 82: 3.08 0.68 0.24; O 96: -2.96 1.19 -0.32; O 89: -1.67 -1.30 -2.59; Ga 37: 2.51 1.42 1.81; Zn 63: 1.06 2.33 -2.46; O 87: -1.18 3.38 0.78; O 155: 2.39 -0.07 -2.81; Ga 44: -0.31 -3.35 1.67; In 6: -3.38 -0.54 -1.57", "about_this_form": ["The film doesn't go back once this defect is undone, so its changes include a lasting rearrangement."], "nuclei": [{"nucleus": "¹⁷O of atom 154", "is": "the most changed O within 4 Å", "neighbours_(and_how_many_O_each_metal_has)": "Ga at 1.80 Å (4 O), Zn at 1.86 Å (4 O), Zn at 1.94 Å (4 O)", "from_the_defect_Å": 2.52, "in_the_perfect_film": "Ga at 1.84 Å (4 O), Zn at 1.93 Å (4 O), Zn at 2.05 Å (4 O), Zn at 2.27 Å (6 O)", "moved_from_there_Å": 0.54, "in_the_perfect_film_in_r²SCAN": {"C_Q_MHz": 2.15, "η": 0.64}, "C_Q_MHz": {"r²SCAN": 4.81, "LAK": 4.45, "HSE06": 5.0}, "η": {"r²SCAN": 0.16, "LAK": 0.17, "HSE06": 0.17}}, {"nucleus": "⁶⁷Zn of atom 68", "is": "the most changed metal within 4 Å", "neighbours": "O at 1.94, 1.94, 1.95 and 1.98 Å; nearest metal Zn at 3.03 Å", "from_the_defect_Å": 2.07, "in_the_perfect_film": "O at 1.93, 1.94, 2.01 and 2.05 Å; nearest metal Zn at 3.09 Å", "moved_from_there_Å": 0.12, "in_the_perfect_film_in_r²SCAN": {"C_Q_MHz": 28.4, "η": 0.24}, "C_Q_MHz": {"r²SCAN": -11.1, "LAK": -11.2, "HSE06": -11.6}, "η": {"r²SCAN": 0.65, "LAK": 0.66, "HSE06": 0.62}}], "other_atoms_within_4_Å": {"columns": "the atom (and its neighbours), its distance from the defect in Å, C_Q in MHz in the perfect film in r²SCAN, the same here in r²SCAN, LAK and HSE06, and η here in r²SCAN", "rows": ["O 133 (InZn2) 1.66 5.78 -5.71 -5.41 -6.00 0.73", "In 2 (4 O, was 5 O) 1.69 -288 -322 -318 -349 0.58", "O 103 (In2Ga) 2.82 4.72 2.63 2.55 2.70 0.44", "O 88 (Ga2Zn) 2.84 4.67 -4.27 -4.05 -4.44 0.99", "Zn 69 (4 O) 2.99 17.4 22.2 22.6 22.7 0.86", "O 79 (Ga3) 3.08 6.16 5.62 5.28 5.82 0.20", "Ga 42 (4 O) 3.10 8.9 28.6 28.7 29.3 0.26", "O 82 (GaZn2) 3.16 4.27 4.87 4.46 5.08 0.35", "O 96 (In3Zn) 3.20 -2.98 -1.97 -1.97 -2.00 0.66", "O 89 (In2Zn2) 3.34 1.84 3.21 3.05 3.28 0.80", "Ga 37 (4 O) 3.40 -15.7 -14.0 -13.9 -14.8 0.49", "Zn 63 (4 O, was 5 O) 3.55 -27.5 -24.4 -24.7 -25.5 0.07", "O 87 (In2Ga) 3.66 6.48 5.45 4.98 5.76 0.85", "O 155 (InZn2, was InZn3) 3.69 1.25 3.13 2.90 3.32 0.60", "Ga 44 (5 O) 3.75 -15.5 -24.8 -25.1 -25.7 0.43", "In 6 (5 O) 3.76 171 200 196 211 0.50"]}, "run_times": ["r²SCAN ground state, with core levels and field gradients, in VASP, 2 runs (167 to 168 atoms): 541 to 617 s each on 16 vCPUs (AMD EPYC).", "LAK ground state, with core levels and field gradients, in VASP (167 atoms): 973 s on 16 vCPUs (AMD EPYC).", "HSE06 ground state, with core levels and field gradients, in VASP (167 atoms): 2,879 s on 16 vCPUs (Intel Xeon)."]}